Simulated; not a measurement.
{"formula": "CaYAsSe", "space_group": "R3m", "property": "large polarons", "method": {"name": "r²SCAN+rVV10, by Fröhlich's model and Feynman's solution of it, from the band masses, the Born charges and the vibrations at Γ, with the response to a field in r²SCAN", "program": "dft", "known_error": "In our tests on six simple semiconductors and halides, the electrons' coupling lay within 20% of the value that follows from measurements in five (listed by Devreese, arXiv:cond-mat/0004497) and was half of it in CuCl (whose measured phonon we took from memory), and holes, edges of d or f bands and compounds of Pb, Bi or Po weren't tested."}, "notes": ["Spin–orbit coupling is left out. Where an edge is made of the levels of As or Se, other than s levels, it can change that carrier's mass severalfold, and the other values change with the mass.", "Masses are in electron masses, at the polar phonons' energy from each band edge, and α is the Fröhlich coupling. The model leaves out short-range forces, which can trap a carrier whatever its α.", "Here k is in the reciprocal vectors of the cell that is given."], "caution": "Some of these results are doubtful; see the notes after them.", "structure": {"cell": {"a": 4.145, "c": 20.466}, "sites": [["Ca", "3a", 0, 0, 0], ["Y", "3a", 0, 0, 0.4921], ["As", "3a", 0, 0, 0.7506], ["Se", "3a", 0, 0, 0.2446]], "relaxed_in": "r²SCAN+rVV10", "starting_structure": "a calculated one from the Alexandria database"}, "values": {"electron_frohlich_coupling": 0.794, "electron_polaron_binding_meV": 24, "electron_polaron_mass_m_e": 0.36, "hole_frohlich_coupling": 0.883, "hole_polaron_binding_meV": 27, "hole_polaron_mass_m_e": 0.53, "mean_longitudinal_polar_phonon_meV": 30}, "ground_state": {"method": "r²SCAN+rVV10", "program": "dft", "energy_above_hull_meV_per_atom": 79, "magnetic_order": "none"}, "notes_on_the_results": {"notes": ["ε∞ is 8.28 and ε₀ is 17.3, and 1/ε∞ − 1/ε₀, as a mean over directions, is 0.0629. The longitudinal polar modes that screen most lie at about 31 meV.", "Electrons, at the zone-boundary point k = (0, 0.5, 1): the conductivity mass is 0.30, and α uses ⟨√m⟩² = 0.35. Summed over the polar modes, α is 0.79, and with a mean phonon of 30 meV the length √(ħ/2mω) is 18.8 Å. The polaron is bound by 24.4 meV, and its mass is 0.36. With the band's anisotropy, the coupling is taken to add to the polaron's mass as α = 0.94 would in a round band. By direction and band, the masses run from about 0.21 to 1.5 or more, so one mass stands for them only roughly.", "Holes, at Γ: the conductivity mass is 0.45, and α uses ⟨√m⟩² = 0.44, over 2 bands. Summed over the polar modes, α is 0.88, and with a mean phonon of 30 meV the length √(ħ/2mω) is 16.9 Å. The polaron is bound by 27.2 meV, and its mass is 0.53. By direction and band, the masses run from about 0.23 to 0.69 or more, so one mass stands for them only roughly.", "With so narrow a calculated gap, ε∞ and a light band's mass can be far off, and the polarons' values with them.", "The remaining notes are on the crystal's structure and ground state.", "At its size, the gap in r²SCAN+rVV10 is typically 20 to 40% too narrow, by our tests, and can be under half the real one."]}, "run_times": {"this_property": ["r²SCAN+rVV10 finite-difference Γ-point phonons with their ground state (4 atoms, 196 k-points): 19 s on 16 vCPUs (Intel Xeon).", "r²SCAN DFPT permittivity and Born charges with their ground state (4 atoms, 196 k-points, further k-points of its own for the field's response): 60 s on 4 vCPUs (Intel Xeon).", "r²SCAN+rVV10 single point with band energies, 2 runs (4 atoms, 256 k-points): 5 s (bands at 98 k-points) and 5 s (bands at 56 k-points) on 4 vCPUs (AMD EPYC).", "Together these used 9.7 vCPU-minutes."]}}